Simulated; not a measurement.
{"formula": "CsK3Zn2H8", "space_group": "P-3m1", "property": "relaxed structure and formation energy", "method": {"name": "r²SCAN", "program": "dft", "known_error": "On compounds other than oxides and halides in our tests, it missed measured formation enthalpies by 0.06 eV per atom and volumes by 1.6% on average. Its competing phases and elements may have used any of our builds. Put on one zero, their energies agreed within 0.13 meV per atom in nine of ten, but about one magnetic run in fifty ended in another state."}, "notes": ["A learned potential took the relaxation's first steps, and DFT finished it. No distortion of lower symmetry was looked for, except any that an order of spins or orbitals brings, so the crystal may be unstable against one.", "The hull is built from a list of measured and predicted phases of these elements, in the same method. Most of those were relaxed by a learned potential and then loosely by DFT, which in a few left the potential's cell as it was.", "The formation energy leaves out zero-point energy, which matters with so much hydrogen.", "A label such as K1 counts that element's sites, in the structure's order.", "The formation energy is relative to bcc Cs, bcc K, hcp Zn and H₂ molecules.", "Our list of phases has no other structure of this formula, so none was compared.", "The gap in r²SCAN is typically 20 to 30% too narrow, by our tests."], "structure": {"cell": {"a": 5.719, "c": 9.799}, "sites": [["Cs", "1a", 0, 0, 0], ["K", "1b", 0, 0, 0.5], ["K", "2d", "1/3", "2/3", 0.2842], ["Zn", "2d", "1/3", "2/3", 0.7039], ["H", "2d", "1/3", "2/3", 0.5382], ["H", "6i", 0.1766, 0.8234, 0.7559]], "relaxed_in": "r²SCAN", "before_relaxation": {"source": "a calculated one from the Alexandria database", "space_group": "P-3m1", "cell": {"a": 5.743, "c": 9.714}, "sites": [["Cs", "1a", 0, 0, 0], ["K", "1b", 0, 0, 0.5], ["K", "2d", "1/3", "2/3", 0.2809], ["Zn", "2d", "1/3", "2/3", 0.7058], ["H", "2d", "1/3", "2/3", 0.5363], ["H", "6i", 0.1753, 0.8247, 0.7578]]}}, "values": {"formation_energy_eV_per_atom": -0.272, "energy_above_hull_meV_per_atom": 59, "cohesive_energy_eV_per_atom": 2.05, "band_gap_eV": 3.16, "gap_is_direct": true, "least_direct_gap_eV": 3.16, "density_g_per_cm3": 2.33, "volume_Å3_per_atom": 19.83, "magnetic_order": "none", "dimensions_of_bonding": 3, "is_polar": false, "nearest_neighbours_Å": {"Zn–H": 1.62, "K–H": 2.49, "Cs–H": 2.96}, "neighbours": {"Cs": "6 H at 2.96 Å", "K1": "12 H (6 at 3.06 and 6 at 3.32 Å)", "K2": "7 H (1 at 2.49 and 6 at 2.89 Å)", "Zn": "4 H (1 at 1.62 and 3 at 1.63 Å) [ZnH₄ tetrahedron]", "H1": "1 Zn at 1.62 Å and 4 K (1 at 2.49 and 3 at 3.32 Å)", "H2": "1 Zn at 1.63 Å, 3 K (2 at 2.89 and 1 at 3.06 Å) and 1 Cs at 2.96 Å"}, "shortest_distances_of_other_pairs_Å": {"K–Zn": 3.3, "K–K": 3.92}, "lowest_mixture_of_other_formulas": [{"formula": "K2ZnH4", "space_group": "Pnma", "share_of_atoms": 0.75, "formation_energy_eV_per_atom": -0.327, "structure_is_from": "the Materials Project"}, {"formula": "Cs2ZnH4", "space_group": "Pnma", "share_of_atoms": 0.25, "formation_energy_eV_per_atom": -0.343, "structure_is_from": "the Materials Project"}], "energy_above_that_mixture_meV_per_atom": 59}, "notes_on_the_results": {"notes": ["No moments survive from a start with parallel spins.", "The band gap is direct, at Γ."]}, "run_times": {"relaxation_and_ground_state": ["The learned potential PET-MAD, first guess at the structure, which DFT may not use (14 atoms): 13 s on 4 vCPUs (Intel Xeon).", "r²SCAN single point, 2 runs (14 atoms): 9 s (36 k-points, spin-polarised) and 11 s (196 k-points) on 4 vCPUs (Intel Xeon).", "r²SCAN relaxation (14 atoms, 36 k-points, 5 steps): 11 s on 4 vCPUs (Intel Xeon).", "r²SCAN single point with band energies, 2 runs (14 atoms, 36 k-points): 8 s (bands at 4 k-points) and 12 s (bands at 51 k-points) on 4 vCPUs (Intel Xeon).", "Together these used 4.3 vCPU-minutes."]}}